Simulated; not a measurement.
{"formula": "C5H6AgN3O3", "space_group": "P1", "property": "point defect", "of": {"defect": "H vacancy", "site": ["H", "1a", 0.7619, 0.5289, 0.3496]}, "method": {"name": "r²SCAN+rVV10 supercell at one k-point, searched from several starting structures in PBEsol, corrected for its size, and set against HSE06's band edges", "program": "VASP 6.6.1, with our DFT code for the band edges and the permittivity, and pydefect 0.10.1 for the correction"}, "notes": ["Only the nearest neighbours are listed, so longer bonds may be left out.", "The remaining notes are on the crystal's structure and ground state.", "r²SCAN+rVV10 puts Cu's and Ag's filled d levels too high, so such a compound's gap is typically 0.6 to 1.1 eV too narrow, and can close."], "caution": "Some of these results are doubtful; see the notes after them.", "values": {"stable_charges": null, "transition_levels": null, "formation_energy_with_fermi_level_at_valence_band_top_eV": null, "formation_energy_with_fermi_level_in_mid_gap_eV": null}, "structure": {"cell": {"a": 7.234, "b": 10.241, "c": 10.851, "alpha": 69.73, "beta": 72.23, "gamma": 90.59}, "sites": [["Ag", "1a", -0.0131, 0.0073, 0.0143], ["Ag", "1a", 0.0942, 0.4891, 0.9507], ["Ag", "1a", 0.3888, 0.514, 0.4822], ["Ag", "1a", 0.5578, 0.4804, 0.9228], ["C", "1a", 0.0045, 0.7045, 0.693], ["C", "1a", 0.1315, 0.3622, 0.3688], ["C", "1a", 0.1318, 0.4333, 0.2335], ["C", "1a", 0.1657, 0.2218, 0.4053], ["C", "1a", 0.1821, 0.2355, 0.1773], ["C", "1a", 0.1908, 0.1586, 0.3084], ["C", "1a", 0.3739, 0.8973, 0.8454], ["C", "1a", 0.3922, 0.9536, 0.7044], ["C", "1a", 0.409, 0.7589, 0.8994], ["C", "1a", 0.4467, 0.8709, 0.6251], ["C", "1a", 0.4847, 0.735, 0.6859], ["C", "1a", 0.6481, 0.4255, 0.1921], ["C", "1a", 0.6559, 0.2227, 0.1439], ["C", "1a", 0.6734, 0.3565, 0.3204], ["C", "1a", 0.68, 0.1463, 0.2701], ["C", "1a", 0.688, 0.2132, 0.3599], ["C", "1a", 0.8547, 0.8838, 0.8252], ["C", "1a", 0.886, 0.924, 0.6832], ["C", "1a", 0.9048, 0.7541, 0.8935], ["C", "1a", 0.9604, 0.8327, 0.6171], ["O", "1a", 0.0492, 0.2619, 0.9075], ["O", "1a", 0.1871, 0.2291, 0.7138], ["O", "1a", 0.2449, 0.4309, 0.7299], ["O", "1a", 0.4505, 0.7675, 0.3777], ["O", "1a", 0.3995, 0.6954, 0.223], ["O", "1a", 0.4835, 0.9174, 0.1711], ["O", "1a", 0.5249, 0.2556, 0.8671], ["O", "1a", 0.7059, 0.2262, 0.6801], ["O", "1a", 0.7375, 0.427, 0.7031], ["O", "1a", 0.9183, 0.6917, 0.4063], ["O", "1a", 0.88, 0.7215, 0.2079], ["O", "1a", 0.9723, 0.9012, 0.2488], ["N", "1a", 0.0993, 0.4308, 0.4628], ["N", "1a", 0.1546, 0.371, 0.1408], ["N", "1a", 0.1609, 0.3058, 0.7825], ["N", "1a", 0.3209, 0.9749, 0.9317], ["N", "1a", 0.4442, 0.7932, 0.2571], ["N", "1a", 0.4651, 0.6803, 0.8212], ["N", "1a", 0.6397, 0.3603, 0.1059], ["N", "1a", 0.6561, 0.3038, 0.7498], ["N", "1a", 0.6797, 0.4326, 0.4048], ["N", "1a", 0.7803, 0.9704, 0.8998], ["N", "1a", 0.9236, 0.7709, 0.2882], ["N", "1a", 0.9785, 0.6667, 0.8292], ["H", "1a", 0.0221, 0.3664, 0.5613], ["H", "1a", 0.0626, 0.6302, 0.6451], ["H", "1a", 0.034, 0.5194, 0.4355], ["H", "1a", 0.1084, 0.5428, 0.2004], ["H", "1a", 0.1714, 0.1649, 0.5087], ["H", "1a", 0.1989, 0.1895, 0.099], ["H", "1a", 0.2181, 0.0502, 0.3322], ["H", "1a", 0.3534, 0.933, 0.0215], ["H", "1a", 0.3649, 0.0608, 0.6596], ["H", "1a", 0.383, 0.0773, 0.8834], ["H", "1a", 0.3961, 0.7116, 1.0085], ["H", "1a", 0.4602, 0.9097, 0.516], ["H", "1a", 0.5331, 0.6686, 0.6262], ["H", "1a", 0.63, 0.536, 0.1604], ["H", "1a", 0.6454, 0.1736, 0.0722], ["H", "1a", 0.7221, 0.3776, 0.4873], ["H", "1a", 0.6665, 0.9217, 0.9897], ["H", "1a", 0.6923, 0.0354, 0.2961], ["H", "1a", 0.7072, 0.1564, 0.4592], ["H", "1a", 0.7619, 0.5289, 0.3496], ["H", "1a", 0.7408, 0.0587, 0.8396], ["H", "1a", 0.8481, 0.0243, 0.6273], ["H", "1a", 0.8876, 0.7217, 1.0031], ["H", "1a", 0.9805, 0.8575, 0.508]], "relaxed_in": "r²SCAN+rVV10", "starting_structure": "a measured one from the Crystallography Open Database"}, "ground_state": {"method": "r²SCAN+rVV10", "program": "our DFT code", "energy_above_hull_meV_per_atom": 424, "magnetic_order": "none"}, "notes_on_the_results": {"notes": ["Charges from +3 to −1 were calculated, in a supercell of 144 atoms whose images lie 11.1 Å apart. There, at one mean-value k-point, away from Γ, VASP relaxed ten defect structures with PBEsol, and then, with r²SCAN+rVV10, the best at each charge that the defect held. A relaxation stops, often at its first step in the second functional, once it is predicted to gain under 4 meV more in the first or 8 meV in the second, and that gain is counted. One that runs out of steps may have up to 50 meV left. The size correction (after Kumagai and Oba) uses a static permittivity of 4.6 to 5.1 by axis. Of three sites it is on the one that is lowest at a charge of +1, by 0.77 and 1.38 eV in PBEsol. Its other charges were started only there, and on another site its levels may differ. Of the 24 sites that H has, only three were calculated.", "The band edges are HSE06's, by our DFT code, 3.6 eV apart. Aligned by the mean electrostatic potential, HSE06's valence-band top lies 0.54 eV below r²SCAN+rVV10's, and its conduction-band bottom 0.47 eV above r²SCAN+rVV10's, whose gap is 2.64 eV with the supercell's settings. Unless it is said below, a deep level stays put while those edges move, so its depth changes by that edge's shift.", "The defect's levels aren't settled, since at a charge of +2 a run didn't finish or didn't settle.", "The study goes on without counting those runs of the defect, so none of the numbers below is settled. That leaves no calculated state at a charge of +2, though one there may be stable. It may lie far lower, so any formation energy below may be far too high, and any charge beyond those that were calculated is a guess. As the Fermi level rises through the gap, the defect's charge goes from 0 to −1. (0/−1) lies 2.00 eV above the valence-band top and 1.64 eV below the conduction-band bottom: its hole traps itself on and around one N (one with 1 Ag, 1 C and 1 H neighbours). That comes from the closed shell's own orbital, counted from the band edge, which avoids the self-interaction that spreads such a carrier. This level moves with that edge, so HSE06's shift is no part of its depth. In our tests a carrier that spreads this far over its neighbours came out 0.2 to 0.3 eV too deep in a cell of the usual size.", "At a charge of −1, one Ag atom nearby moves 1.2 Å towards the site, and then has 1 N at 2.06 Å and 1 O at 2.18 Å. At a charge of 0 the defect has the trapped hole. 33% of its orbital is on one N, with 27% on one Ag and 28% in all on three C nearby. The N's bond to H, of 1.02 Å, hardly changes, its bond to C, of 1.34 Å, hardly changes, and its bond to Ag, of 2.06 Å, lengthens by 0.02 Å. At one Ag, the angle between its two bonds closes from 172° to 155°.", "Formation energy, not settled: 0.74 eV with the Fermi level in mid-gap (0.74 eV at the valence-band top and −0.90 eV at the conduction-band bottom), with a chemical potential, counted from the element at 0 K, of −0.59 eV for H, in equilibrium with elemental C, solid C₃H₃O₃N₃ from the Materials Project, solid NH₄CH₂O₂N from the Materials Project and solid NH₄HCO₃ from the Materials Project. By these energies the crystal can't form from H₂, N₂ and O₂ at 1000 K and 1 bar (−0.71 eV for H, −1.03 eV for N and −1.10 eV for O), so, of the growths that its competing phases allow, the one that needs the least of those gases is taken, whether or not it is the best. Where the energy is below zero, the defect would form until it had moved the Fermi level. These energies put the crystal 423 meV per atom above its competing phases of other formulas, so it is taken as level with them, which narrows the chemical potentials' range or fixes them.", "At a charge of 0 the defect can capture an electron from the conduction-band bottom, which frees 1.64 eV. Its luminescence isn't settled, since its levels aren't, so these numbers are only for information. The atoms then move, by 7.0 amu^½ Å in mass-weighted distance, and give 0.45 eV to phonons, so the emission peaks at 1.18 eV. Of that relaxation, 0.21 eV is the correction for the cell's size, mostly for the ions' polarisation beyond it. The motion and its forces are only those within the cell. By the forces that set off that motion, the phonons' mean energy is 68 meV, and so the Huang–Rhys factor is 6.7. That makes the band 0.41 eV wide at half its height in the cold, and 0.44 eV at 300 K. The two states' parabolas cross 0.77 eV up, which is the classical barrier to capture without light. Any error in HSE06's gap passes into these energies.", "At a charge of +2 at least one starting structure didn't settle, or rearranged the whole cell, and is left out.", "The remaining notes are on the crystal's structure and ground state.", "Its volume ends 6% smaller than in the measured structure from which it began. The calculation leaves out thermal and zero-point expansion."], "on_the_method": {"known_error": "This sort of defect wasn't checked systematically, but donors' levels deeper than 0.1 eV were 0.4 eV from measured ones on average, and anion vacancies' 0.6 eV; formation energies were 0.5 eV off for Schottky and Frenkel pairs, nearly all in halides, and a like calculation of neutral oxygen vacancies was 0.8 eV off."}}, "run_times": {"this_property": ["Our DFT code, r²SCAN single point, 2 runs (72 atoms): 21 s (16 k-points) and 65 s (60 k-points) on 16 vCPUs (AMD EPYC).", "Our DFT code, r²SCAN single point with band energies, 3 runs (72 atoms): from 23 s (36 k-points, bands at 4 k-points) to 73 s (16 k-points, bands at 65 k-points) on 16 vCPUs (AMD EPYC), summing to 2.2 min.", "Our DFT code, HSE06 single point (72 atoms, 12 k-points): 4.3 min on 32 vCPUs (Intel Xeon).", "Our DFT code, r²SCAN DFPT Γ-point phonons, permittivity and Born charges with their ground state (72 atoms, 36 k-points, further k-points of its own for the field's response): 73 min on 16 vCPUs (Intel Xeon).", "pydefect, finite-size charge corrections, 29 runs: 2 to 8 s each on 4 vCPUs, summing to 2.1 min.", "Its runs, timed or not, include those on the perfect crystal, and any on an element, but not those behind its hull of competing phases."]}}